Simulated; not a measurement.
{"series": "XPS lines: interstitial H beside site 237 in a stack of HfO₂/SiO₂ on Si(001), and in stacks of the same bonding, by the channel's share of Ge", "what_changes": "the channel's share of Ge. The atom with the hole differs too, as each member says", "about": "These values are gathered from the members' own records, and the series may have further members that aren't given here. A pair of members is compared in the methods that have both. The methods disagree on it if two put it in opposite orders, each by more than any stated margin, and it's otherwise too close to tell if one is within that margin. Signs are counted likewise. A percentage is null where the mean size is within the margin. Agreement between methods doesn't show that they're right.", "quantities": [{"quantity": "the change that the defect makes in an atom's O 1s binding energy, in eV, with the defect in charge −1", "methods_and_checks": [{"for": ["0%: interstitial H, 2.2 Å into the amorphous SiO₂ from interface 1: O100, 3.1 Å from the defect's centre, with bonds to two Si"], "about": "XPS binding energies by ΔSCF in VASP 6.6.1, with plane waves to 420 eV and PAW potentials, in the screened hybrid HSE06, the meta-GGA r²SCAN and the GGA PBEsol, each self-consistent. A binding energy is the total energy with one core electron taken from one atom, less the ground state's, with the atoms held. The valence electrons relax about the hole. The hole is spherical and has no spin, and the other core electrons are frozen, so there are no multiplets, spin–orbit splittings, satellites or widths. The structures were relaxed beforehand in our DFT code's HSE06. The runs have the one k-point (¼, ¼, ¼). The electron leaves the cell, and the hole's periodic images are removed by this study's own solution of Komsa and Pasquarello's model, with the layers' calculated optical permittivities. That leaves a lone hole at its nearest interface, with the thick layer on each side going on for ever, and with any layer of under 8.5 Å between them as it is. No layer has free carriers. The defect has the lowest form that a search found near its site, from starts that were built by rule or proposed by learned potentials. It's named as it was built, and its bonds show what it became. Only a few of the added and near atoms have a hole. Most near ones were picked for a bond to an added atom or for the largest change of their potential in our DFT code, so they aren't typical. Each charge has the spin that a search for lower electronic states found in our DFT code, and keeps it with the hole. Of the charges that stayed at the defect, those given are up to three that HSE06 has lowest as the Fermi level crosses the gap of Si, with the one at its top, and the neutral one of a bare O vacancy. None under −4 was tried, and those over +4 only for some impurities and added protons. The defect's own images are removed by that model too, with static permittivities, and its cell is lined up with the clean stack at the far atoms. Each binding energy is calculated as a difference from the same line in a gas, and put on an absolute scale by the measured O 1s at 539.9 eV in H₂O (as given in Huang, J. Chem. Theory Comput., 20, 7990, 2024). A shift uses no measured value. The valence edge of Si is its bulk's, at the layer's middle in the clean stack, in each functional's own bands, and a crystal's includes spin–orbit coupling. Its distance from this cell's last filled level is our DFT code's, with r²SCAN's for PBEsol. A measurement from the Fermi level is higher by that level's height over the edge. Against measurements, this study's HSE06 values (r²SCAN's at metals) were off on average by 0.32 eV (28.4%) in 55 shifts of atoms at interfaces or defects (with the right sign in 50 of the 51 of 0.3 eV or more), 0.33 eV (12.1%) in 16 shifts between layers (with the right sign in 16 of the 16 of 0.3 eV or more) and 0.42 eV (42% of a typical shift of 1 eV) in 38 lines counted from another element's or from a metal's Fermi level. Our marks are 25% with nine right signs in ten for each of the first two groups, and 0.5 eV for the third. By those, the first misses. Without GeO₂'s values, whose miss led us to change Ge's PAW file, the first group was 0.29 eV (26.6%) off, and the first misses. 49 more measured values have no calculated one. A measured peak's assignment to a bonding is itself often inferred, and some were measured on another shell, as Ga's and Ge's 3d. Of the shifts in the first two groups, O's 12 were 0.50 eV (32.1%) off. As a test of the frozen core, HSE06's shifts between gas molecules were set against all-electron ΔSCF in PySCF: O 1s was, on average over 15 shifts, 0.02 eV (1%) off. Each value is one atom's, in one small model, and atoms of one bonding differ by a few tenths of an eV in a glass. The core is frozen but for the hole."}, {"for": ["25%: interstitial H, 2.2 Å into the amorphous SiO₂ from interface 1: O156, 4.0 Å from the defect's centre, with bonds to two Si"], "about": "XPS binding energies by ΔSCF in VASP 6.6.1, with plane waves to 420 eV and PAW potentials, in the screened hybrid HSE06, the meta-GGA r²SCAN and the GGA PBEsol, each self-consistent. A binding energy is the total energy with one core electron taken from one atom, less the ground state's, with the atoms held. The valence electrons relax about the hole. The hole is spherical and has no spin, and the other core electrons are frozen, so there are no multiplets, spin–orbit splittings, satellites or widths. The structures were relaxed beforehand in our DFT code's HSE06. The runs have the one k-point (¼, ¼, ¼). The electron leaves the cell, and the hole's periodic images are removed by this study's own solution of Komsa and Pasquarello's model, with the layers' calculated optical permittivities. That leaves a lone hole at its nearest interface, with the thick layer on each side going on for ever, and with any layer of under 8.5 Å between them as it is. No layer has free carriers. The defect has the lowest form that a search found near its site, from starts that were built by rule or proposed by learned potentials. It's named as it was built, and its bonds show what it became. Only a few of the added and near atoms have a hole. Most near ones were picked for a bond to an added atom or for the largest change of their potential in our DFT code, so they aren't typical. Each charge has the spin that a search for lower electronic states found in our DFT code, and keeps it with the hole. Of the charges that stayed at the defect, those given are up to three that HSE06 has lowest as the Fermi level crosses the gap of Si₀.₇₅Ge₀.₂₅, with the one at its top, and the neutral one of a bare O vacancy. None under −4 was tried, and those over +4 only for some impurities and added protons. The defect's own images are removed by that model too, with static permittivities, and its cell is lined up with the clean stack at the far atoms. Each binding energy is calculated as a difference from the same line in a gas, and put on an absolute scale by the measured O 1s at 539.9 eV in H₂O (as given in Huang, J. Chem. Theory Comput., 20, 7990, 2024). A shift uses no measured value. The valence edge of Si₀.₇₅Ge₀.₂₅ is its bulk's, at the layer's middle in the clean stack, in each functional's own bands, and a crystal's includes spin–orbit coupling. Its distance from this cell's last filled level is our DFT code's, with r²SCAN's for PBEsol. A measurement from the Fermi level is higher by that level's height over the edge. Against measurements, this study's HSE06 values (r²SCAN's at metals) were off on average by 0.32 eV (28.4%) in 55 shifts of atoms at interfaces or defects (with the right sign in 50 of the 51 of 0.3 eV or more), 0.33 eV (12.1%) in 16 shifts between layers (with the right sign in 16 of the 16 of 0.3 eV or more) and 0.42 eV (42% of a typical shift of 1 eV) in 38 lines counted from another element's or from a metal's Fermi level. Our marks are 25% with nine right signs in ten for each of the first two groups, and 0.5 eV for the third. By those, the first misses. Without GeO₂'s values, whose miss led us to change Ge's PAW file, the first group was 0.29 eV (26.6%) off, and the first misses. 49 more measured values have no calculated one. A measured peak's assignment to a bonding is itself often inferred, and some were measured on another shell, as Ga's and Ge's 3d. Of the shifts in the first two groups, O's 12 were 0.50 eV (32.1%) off. As a test of the frozen core, HSE06's shifts between gas molecules were set against all-electron ΔSCF in PySCF: O 1s was, on average over 15 shifts, 0.02 eV (1%) off. Each value is one atom's, in one small model, and atoms of one bonding differ by a few tenths of an eV in a glass. The core is frozen but for the hole."}], "members": [{"member": "0%: interstitial H, 2.2 Å into the amorphous SiO₂ from interface 1: O100, 3.1 Å from the defect's centre, with bonds to two Si", "note": "With the defect in charge −1, 4 bonds beyond the defect's own atoms have formed or broken, so the changes include a rearrangement of the stack.", "HSE06": -0.08, "r²SCAN": -0.08, "PBEsol": -0.06}, {"member": "25%: interstitial H, 2.2 Å into the amorphous SiO₂ from interface 1: O156, 4.0 Å from the defect's centre, with bonds to two Si", "note": "With the defect in charge −1, Si138 lies 1.3 Å from its own site in the clean stack; 4 bonds beyond the defect's own atoms have formed or broken, so the changes include a rearrangement of the stack.", "HSE06": -0.23, "r²SCAN": -0.22, "PBEsol": -0.21}], "agreement": {"margin": 0.1, "all methods": {"on_each_member's_sign": {"agree": 1, "disagree": 0, "too_close_to_tell": 1}, "on_each_pair's_order": {"agree": 1, "disagree": 0}}, "r²SCAN against HSE06": {"on_each_member's_sign": {"agree": 1, "disagree": 0, "too_close_to_tell": 1}, "on_each_pair's_order": {"agree": 1, "disagree": 0}, "mean_difference": 0.005, "mean_absolute_difference_as_percent_of_the_mean_size": 3.2, "mean_absolute_difference_in_changes_between_members_as_percent_of_their_mean_size": 6.7}, "PBEsol against HSE06": {"on_each_member's_sign": {"agree": 1, "disagree": 0, "too_close_to_tell": 1}, "on_each_pair's_order": {"agree": 1, "disagree": 0}, "mean_difference": 0.02, "mean_absolute_difference_as_percent_of_the_mean_size": 12.9, "mean_absolute_difference_in_changes_between_members_as_percent_of_their_mean_size": 0.0}}}, {"quantity": "the change that the defect makes in an atom's Si 2p binding energy, in eV, with the defect in charge −1", "methods_and_checks": [{"for": ["0%: interstitial H, 2.2 Å into the amorphous SiO₂ from interface 1: Si138, bonded to the added H, with bonds to three O and one H", "0%: interstitial H, 2.2 Å into the amorphous SiO₂ from interface 1: Si89, 4.1 Å from the defect's centre, with bonds to two O and two Si"], "about": "XPS binding energies by ΔSCF in VASP 6.6.1, with plane waves to 420 eV and PAW potentials, in the screened hybrid HSE06, the meta-GGA r²SCAN and the GGA PBEsol, each self-consistent. A binding energy is the total energy with one core electron taken from one atom, less the ground state's, with the atoms held. The valence electrons relax about the hole. The hole is spherical and has no spin, and the other core electrons are frozen, so there are no multiplets, spin–orbit splittings, satellites or widths. The structures were relaxed beforehand in our DFT code's HSE06. The runs have the one k-point (¼, ¼, ¼). The electron leaves the cell, and the hole's periodic images are removed by this study's own solution of Komsa and Pasquarello's model, with the layers' calculated optical permittivities. That leaves a lone hole at its nearest interface, with the thick layer on each side going on for ever, and with any layer of under 8.5 Å between them as it is. No layer has free carriers. The defect has the lowest form that a search found near its site, from starts that were built by rule or proposed by learned potentials. It's named as it was built, and its bonds show what it became. Only a few of the added and near atoms have a hole. Most near ones were picked for a bond to an added atom or for the largest change of their potential in our DFT code, so they aren't typical. Each charge has the spin that a search for lower electronic states found in our DFT code, and keeps it with the hole. Of the charges that stayed at the defect, those given are up to three that HSE06 has lowest as the Fermi level crosses the gap of Si, with the one at its top, and the neutral one of a bare O vacancy. None under −4 was tried, and those over +4 only for some impurities and added protons. The defect's own images are removed by that model too, with static permittivities, and its cell is lined up with the clean stack at the far atoms. Each binding energy is calculated as a difference from the same line in a gas, and put on an absolute scale by the measured Si 2p at 107.3 eV in SiH₄ (as given in Ozaki, arXiv:1607.05544, 2016). A shift uses no measured value. The valence edge of Si is its bulk's, at the layer's middle in the clean stack, in each functional's own bands, and a crystal's includes spin–orbit coupling. Its distance from this cell's last filled level is our DFT code's, with r²SCAN's for PBEsol. A measurement from the Fermi level is higher by that level's height over the edge. Against measurements, this study's HSE06 values (r²SCAN's at metals) were off on average by 0.32 eV (28.4%) in 55 shifts of atoms at interfaces or defects (with the right sign in 50 of the 51 of 0.3 eV or more), 0.33 eV (12.1%) in 16 shifts between layers (with the right sign in 16 of the 16 of 0.3 eV or more) and 0.42 eV (42% of a typical shift of 1 eV) in 38 lines counted from another element's or from a metal's Fermi level. Our marks are 25% with nine right signs in ten for each of the first two groups, and 0.5 eV for the third. By those, the first misses. Without GeO₂'s values, whose miss led us to change Ge's PAW file, the first group was 0.29 eV (26.6%) off, and the first misses. 49 more measured values have no calculated one. A measured peak's assignment to a bonding is itself often inferred, and some were measured on another shell, as Ga's and Ge's 3d. Of the shifts in the first two groups, Si's 36 were 0.20 eV (10.8%) off. As a test of the frozen core, HSE06's shifts between gas molecules were set against all-electron ΔSCF in PySCF: Si 2p was, on average over 5 shifts, 0.26 eV (12%) too large. Each value is one atom's, in one small model, and atoms of one bonding differ by a few tenths of an eV in a glass. The core is frozen but for the hole."}, {"for": ["25%: interstitial H, 2.2 Å into the amorphous SiO₂ from interface 1: Si138, bonded to the added H, with bonds to three O and one H"], "about": "XPS binding energies by ΔSCF in VASP 6.6.1, with plane waves to 420 eV and PAW potentials, in the screened hybrid HSE06, the meta-GGA r²SCAN and the GGA PBEsol, each self-consistent. A binding energy is the total energy with one core electron taken from one atom, less the ground state's, with the atoms held. The valence electrons relax about the hole. The hole is spherical and has no spin, and the other core electrons are frozen, so there are no multiplets, spin–orbit splittings, satellites or widths. The structures were relaxed beforehand in our DFT code's HSE06. The runs have the one k-point (¼, ¼, ¼). The electron leaves the cell, and the hole's periodic images are removed by this study's own solution of Komsa and Pasquarello's model, with the layers' calculated optical permittivities. That leaves a lone hole at its nearest interface, with the thick layer on each side going on for ever, and with any layer of under 8.5 Å between them as it is. No layer has free carriers. The defect has the lowest form that a search found near its site, from starts that were built by rule or proposed by learned potentials. It's named as it was built, and its bonds show what it became. Only a few of the added and near atoms have a hole. Most near ones were picked for a bond to an added atom or for the largest change of their potential in our DFT code, so they aren't typical. Each charge has the spin that a search for lower electronic states found in our DFT code, and keeps it with the hole. Of the charges that stayed at the defect, those given are up to three that HSE06 has lowest as the Fermi level crosses the gap of Si₀.₇₅Ge₀.₂₅, with the one at its top, and the neutral one of a bare O vacancy. None under −4 was tried, and those over +4 only for some impurities and added protons. The defect's own images are removed by that model too, with static permittivities, and its cell is lined up with the clean stack at the far atoms. Each binding energy is calculated as a difference from the same line in a gas, and put on an absolute scale by the measured Si 2p at 107.3 eV in SiH₄ (as given in Ozaki, arXiv:1607.05544, 2016). A shift uses no measured value. The valence edge of Si₀.₇₅Ge₀.₂₅ is its bulk's, at the layer's middle in the clean stack, in each functional's own bands, and a crystal's includes spin–orbit coupling. Its distance from this cell's last filled level is our DFT code's, with r²SCAN's for PBEsol. A measurement from the Fermi level is higher by that level's height over the edge. Against measurements, this study's HSE06 values (r²SCAN's at metals) were off on average by 0.32 eV (28.4%) in 55 shifts of atoms at interfaces or defects (with the right sign in 50 of the 51 of 0.3 eV or more), 0.33 eV (12.1%) in 16 shifts between layers (with the right sign in 16 of the 16 of 0.3 eV or more) and 0.42 eV (42% of a typical shift of 1 eV) in 38 lines counted from another element's or from a metal's Fermi level. Our marks are 25% with nine right signs in ten for each of the first two groups, and 0.5 eV for the third. By those, the first misses. Without GeO₂'s values, whose miss led us to change Ge's PAW file, the first group was 0.29 eV (26.6%) off, and the first misses. 49 more measured values have no calculated one. A measured peak's assignment to a bonding is itself often inferred, and some were measured on another shell, as Ga's and Ge's 3d. Of the shifts in the first two groups, Si's 36 were 0.20 eV (10.8%) off. As a test of the frozen core, HSE06's shifts between gas molecules were set against all-electron ΔSCF in PySCF: Si 2p was, on average over 5 shifts, 0.26 eV (12%) too large. Each value is one atom's, in one small model, and atoms of one bonding differ by a few tenths of an eV in a glass. The core is frozen but for the hole."}], "members": [{"member": "0%: interstitial H, 2.2 Å into the amorphous SiO₂ from interface 1: Si138, bonded to the added H, with bonds to three O and one H", "note": "With the defect in charge −1, 4 bonds beyond the defect's own atoms have formed or broken, so the changes include a rearrangement of the stack.", "HSE06": -0.49, "r²SCAN": -0.48, "PBEsol": -0.43}, {"member": "0%: interstitial H, 2.2 Å into the amorphous SiO₂ from interface 1: Si89, 4.1 Å from the defect's centre, with bonds to two O and two Si", "note": "With the defect in charge −1, 4 bonds beyond the defect's own atoms have formed or broken, so the changes include a rearrangement of the stack.", "HSE06": -0.05, "r²SCAN": -0.05, "PBEsol": -0.04}, {"member": "25%: interstitial H, 2.2 Å into the amorphous SiO₂ from interface 1: Si138, bonded to the added H, with bonds to three O and one H", "note": "With the defect in charge −1, Si138 lies 1.3 Å from its own site in the clean stack; 4 bonds beyond the defect's own atoms have formed or broken, so the changes include a rearrangement of the stack.", "HSE06": -0.49, "r²SCAN": -0.48, "PBEsol": -0.44}], "agreement": {"margin": 0.1, "all methods": {"on_each_member's_sign": {"agree": 2, "disagree": 0, "too_close_to_tell": 1}, "on_each_pair's_order": {"agree": 2, "disagree": 0, "too_close_to_tell": 1}}, "r²SCAN against HSE06": {"on_each_member's_sign": {"agree": 2, "disagree": 0, "too_close_to_tell": 1}, "on_each_pair's_order": {"agree": 2, "disagree": 0, "too_close_to_tell": 1}, "mean_difference": 0.00667, "mean_absolute_difference_as_percent_of_the_mean_size": 1.9, "mean_absolute_difference_in_changes_between_members_as_percent_of_their_mean_size": 2.3}, "PBEsol against HSE06": {"on_each_member's_sign": {"agree": 2, "disagree": 0, "too_close_to_tell": 1}, "on_each_pair's_order": {"agree": 2, "disagree": 0, "too_close_to_tell": 1}, "mean_difference": 0.04, "mean_absolute_difference_as_percent_of_the_mean_size": 11.7, "mean_absolute_difference_in_changes_between_members_as_percent_of_their_mean_size": 11.4}}}]}